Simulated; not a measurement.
{"material": "amorphous Zr₅₆Hf₄₄ oxide", "nominal_atomic_percent": {"Hf": 14.67, "O": 66.67, "Zr": 18.67}, "how_its_cells_were_made": "The learned potential PET-MAD-S 1.6 cooled 6 melts of about 102 atoms (starting temperature 4000 to 4500 K) at 95 to 270 K/ps, with its pressure corrected to DFT's, to 45% of their starting temperature, and then to 300 K in a few ps. VASP, in r²SCAN+rVV10 without spin, then relaxed each glass's atoms and volume at 0 K. Springs kept the hot anions from pairing. So fast a quench leaves more disorder than a real glass has, and the composition may really crystallise or unmix.", "cell": "Number 1 of 6. One cell's values scatter about the glass's.", "atoms_in_the_cell": {"Hf": 15, "O": 68, "Zr": 19}, "structure": {"method": "A learned potential's quench, last relaxed in r²SCAN+rVV10 by our DFT code.", "cubic_cell_side_angstrom": 10.713, "positions_angstrom": {"Hf": [[7.58, 2.76, 0.93], [8.56, 10.46, 2.19], [3.27, 7.44, 8.06], [1.19, 5.31, 8.82], [2.42, 10.56, 0.6], [5.53, 1.56, 9.15], [0.62, 10.68, 4.16], [10.23, 1.92, 9.87], [9.16, 7.04, 7.31], [0.73, 9.6, 8.07], [6.46, 8.5, 4.0], [9.43, 7.47, 4.02], [5.25, 8.75, 0.49], [5.29, 0.94, 2.46], [6.22, 6.29, 6.44]], "O": [[3.54, 1.0, 9.89], [6.55, 9.81, 2.23], [6.53, 9.49, 5.76], [4.28, 3.35, 9.08], [6.42, 2.79, 7.48], [7.75, 7.27, 2.73], [9.38, 6.24, 0.5], [7.6, 1.27, 5.32], [7.29, 3.64, 4.51], [5.19, 6.63, 0.84], [4.75, 0.57, 4.52], [1.0, 3.85, 10.35], [3.88, 4.95, 3.09], [8.75, 0.9, 0.4], [5.9, 6.56, 4.45], [5.0, 0.33, 7.5], [1.76, 3.52, 7.9], [1.42, 4.12, 2.58], [9.87, 2.7, 7.98], [4.32, 10.35, 1.26], [9.48, 8.27, 9.1], [1.86, 1.56, 4.64], [3.05, 6.07, 9.68], [1.12, 6.24, 0.65], [10.46, 6.53, 5.63], [7.21, 7.58, 7.85], [10.06, 0.14, 8.98], [10.35, 3.62, 5.06], [0.25, 8.71, 3.69], [5.67, 2.03, 0.67], [1.07, 7.44, 8.62], [5.17, 4.48, 5.67], [9.94, 5.48, 8.45], [2.11, 6.68, 3.4], [7.88, 5.25, 7.0], [1.45, 0.7, 7.19], [1.15, 1.39, 0.14], [10.07, 0.97, 5.53], [8.5, 9.49, 4.02], [3.75, 4.35, 0.67], [2.29, 9.69, 4.99], [5.03, 2.79, 3.55], [7.36, 1.49, 2.6], [9.53, 9.18, 0.92], [2.36, 5.85, 7.1], [7.38, 2.31, 9.61], [7.76, 10.26, 7.89], [3.85, 2.27, 6.35], [9.2, 3.6, 10.53], [3.17, 1.86, 1.82], [10.06, 9.03, 6.66], [4.77, 7.85, 6.7], [6.83, 4.56, 1.74], [8.04, 7.39, 5.49], [7.0, 5.13, 9.84], [10.16, 5.84, 3.07], [9.96, 0.9, 2.99], [1.28, 9.42, 10.14], [2.69, 9.3, 7.54], [9.22, 3.35, 2.29], [1.74, 10.33, 2.45], [2.22, 4.0, 5.29], [4.57, 8.56, 3.46], [6.22, 10.34, 9.85], [4.61, 8.35, 9.34], [4.88, 5.66, 7.94], [3.06, 8.17, 1.24], [7.18, 8.22, 0.03]], "Zr": [[0.03, 7.84, 10.65], [5.88, 2.32, 5.58], [8.45, 10.29, 6.02], [7.46, 6.41, 0.87], [8.17, 3.9, 8.46], [4.95, 5.17, 9.91], [0.88, 5.34, 4.49], [8.33, 9.88, 9.82], [3.34, 0.26, 6.18], [8.91, 2.47, 4.14], [5.91, 9.2, 7.8], [3.62, 4.17, 7.01], [2.93, 3.04, 3.48], [2.63, 8.61, 3.31], [3.0, 6.08, 1.52], [5.83, 4.77, 3.52], [0.75, 2.47, 6.41], [2.82, 2.73, 10.63], [10.47, 4.63, 1.31]]}}, "density": {"method": "The volume that VASP's r²SCAN+rVV10 gave after the learned potential's quench.", "known_error": "It was 4% from the measured density (root mean square) in 45 oxide glasses and dense films.", "g_per_cm3": 7.43}, "thermal_conductivity": {"method": "Calculated by the harmonic theory of Allen and Feldman, in r²SCAN+rVV10 without spin, by our plane-wave PAW DFT code. That relaxed the cell's atoms again at its volume, to 0.003 eV/Å, and found its force constants by perturbation theory, at 500 eV and Γ. They were interpolated to 4×4×4 wavevectors, with the long-ranged forces of the Born charges. A mode's diffusivity sums its couplings to the others by the heat flux, and we gave that sum's delta function a Gaussian's standard deviation of 1.1 meV, which is four spacings of the lower half of the modes. The modes have Bose–Einstein statistics, and the structure is frozen at every temperature. Anharmonicity, the long free paths of sound waves, any electrons' heat and a film's interfaces are left out.", "known_error": "It usually reads low, and it failed its check on films. For about 55 bulk oxide glasses at room temperature, it gave a median 0.8 of the measured value, and 0.65 to 1.1 for eight in ten. About a quarter of those were measured as diffusivities, which we multiplied by our own heat capacities. For 19 oxide and nitride films the median was 0.8 too, but that range was 0.5 to 1.6, and it predicted the changes between one laboratory's films no better than assuming none. In–Zn and In–Ga–Zn oxides read 0.45 to 0.75, and no oxide of Hf or Zr could be checked. Other temperatures are nearly unchecked, and the cold values can be much lower still, as Si₃N₄'s was at 100 K.", "at_300_k_w_per_m_k": 0.988, "along_x_y_and_z_at_300_k_w_per_m_k": [1.04, 1.02, 0.9], "by_temperature_w_per_m_k": {"100 K": 0.454, "150 K": 0.658, "200 K": 0.808, "250 K": 0.913, "300 K": 0.988, "400 K": 1.08, "500 K": 1.13, "600 K": 1.16}}, "dielectric_response": {"method": "Perturbation theory in r²SCAN+rVV10 by our DFT code, on a shifted 2×2×2 mesh, with the ions' part from the harmonic modes at Γ. One soft mode can dominate that part in a cell.", "known_error": "These weren't themselves checked against measurements. In 356 oxide cells both constants were a median 2% above those of a method in VASP, whose static constant erred by about 25% against measured oxides. That one was 1.6 to 1.8 times too high for five of nine films with much La or Zr, and only 0.4 to 0.6 of the four highest measured constants, those of Nb₂O₅, SrTa₂O₆, LaLuO₃ and a bismuth borate.", "electronic_dielectric_constant": 4.73, "static_dielectric_constant": 23.0, "mean_born_charges_e": {"Hf": 5.11, "O": -2.6, "Zr": 5.26}}, "notes_on_the_results": {"remarks": ["1 of the 6 melts showed Bragg peaks at first, and ended amorphous only when cooled again, faster."]}, "run_times": ["r²SCAN+rVV10 relaxation, perturbation theory with a field and Allen–Feldman sums in our DFT code (102 atoms): 717 s on 16 vCPUs (AMD EPYC)."]}